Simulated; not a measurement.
{"formula": "Mg6VH16", "space_group": "Fm-3m", "property": "altermagnetism and spin splitting", "method": {"name": "r²SCAN", "program": "dft", "known_error": "Its classing of a given order agreed with a second analysis for all 137 antiferromagnets in our tests, so it is as sure as the calculated order and structure."}, "notes": ["The remaining notes are on the crystal's structure and ground state.", "r²SCAN can give a metal moments that are too large, or that the real one lacks, and can choose the wrong order."], "structure": {"cell": {"a": 9.347}, "sites": [["Mg", "24d", 0, 0.25, 0.25], ["V", "4a", 0, 0, 0], ["H", "32f", 0.1099, 0.1099, 0.1099], ["H", "32f", 0.3565, 0.3565, 0.3565]], "relaxed_in": "r²SCAN", "starting_structure": "a calculated one from the Materials Project"}, "values": {"is_altermagnet": false, "largest_spin_moment_within_a_sphere_μB": 1.21}, "ground_state": {"method": "r²SCAN", "program": "dft", "energy_above_hull_meV_per_atom": 88, "magnetic_order": "antiferromagnetic"}, "notes_on_the_results": {"notes": ["In the calculated order, spins are opposed in 2/3 of the V–V pairs at 6.61 Å and in none at 9.35 Å. The real crystal's pattern can be another.", "It isn't an altermagnet, since a translation takes one spin's atoms to the other's, which makes the two spins' bands the same at every k-point. None of the orders that were searched is one.", "The remaining notes are on the crystal's structure and ground state.", "The ground state's Fermi level lies about 0.7 eV above a gap of about 0.4 eV, with 2 electrons between them for every 46 atoms, and about 1.9 eV below a gap of about 0.6 eV, with 6 holes between them for every 46 atoms."]}}